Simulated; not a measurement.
{"formula": "LiNb3O8", "space_group": "Cm", "property": "elastic stiffness", "method": {"name": "r²SCAN, from the stresses under strains of about 1% with the atoms relaxed, at 0 K", "program": "dft", "known_error": "In our tests of r²SCAN on semiconductors and insulators without moments, the bulk modulus was typically 6% from the measured one (167 crystals), and the shear modulus 4%, mostly too high (57)."}, "notes": ["The constants are the independent ones, in Voigt's notation, with x along a and y in the plane of a and b.", "The first three moduli are a polycrystal's, as Hill's means of Reuss's and Voigt's bounds, and they give the sound speeds and the Debye temperature. The hydrostatic bulk modulus is a single crystal's, in the limit of zero pressure. The minimum conductivity is Cahill's estimate of what vibrations alone would carry in the same solid fully disordered, at high temperature, and isn't the crystal's.", "An elastically stable crystal can still have unstable vibrations.", "The remaining notes are on the crystal's structure and ground state.", "The gap in r²SCAN is typically 20 to 30% too narrow, by our tests."], "structure": {"cell": {"a": 12.977, "b": 3.835, "c": 6.747, "beta": 107.84}, "sites": [["Li", "2a", 0, 0, 0], ["Nb", "2a", 0.0806, 0, 0.5609], ["Nb", "2a", 0.2819, 0, 0.0128], ["Nb", "2a", 0.3826, 0, 0.6104], ["O", "2a", 0.0473, 0, 0.2917], ["O", "2a", 0.1336, 0, 0.9101], ["O", "2a", 0.2365, 0, 0.6327], ["O", "2a", 0.3168, 0, 0.3038], ["O", "2a", 0.4239, 0, 0.9029], ["O", "2a", 0.5433, 0, 0.5917], ["O", "2a", 0.8038, 0, 0.9876], ["O", "2a", 0.9201, 0, 0.6017]], "relaxed_in": "r²SCAN", "starting_structure": "a calculated one from the Alexandria database"}, "values": {"bulk_modulus_GPa": 124, "shear_modulus_GPa": 49.2, "young_modulus_GPa": 130, "poisson_ratio": 0.33, "elastically_stable": true, "elastic_constants_GPa": {"C11": 216, "C12": 112, "C13": 51.8, "C22": 302, "C23": 57.2, "C33": 196, "C44": 35.6, "C55": 30.8, "C66": 40.0, "C15": -6.2, "C25": -11.5, "C35": 7.0, "C46": 0.9}, "density_g_per_cm3": 4.3, "hydrostatic_bulk_modulus_GPa": 120, "bulk_modulus_bounds_GPa": [120, 128], "shear_modulus_bounds_GPa": [44.3, 54.1], "universal_anisotropy_index": 1.2, "bulk_over_shear_modulus": 2.53, "young_moduli_along_x_y_z_GPa": [169, 235, 177], "linear_compressibilities_along_x_y_z_per_TPa": [2.93, 1.5, 3.88], "longitudinal_sound_speed_km_per_s": 6.65, "transverse_sound_speed_km_per_s": 3.38, "mean_sound_speed_km_per_s": 3.79, "debye_temperature_K": 476, "minimum_lattice_thermal_conductivity_W_per_m_K": 1.3}, "ground_state": {"method": "r²SCAN", "program": "dft", "energy_above_hull_meV_per_atom": 63, "magnetic_order": "none"}, "notes_on_the_results": {"notes": ["The remaining notes are on the crystal's structure and ground state.", "The crystal lies 63 meV per atom above another structure of this formula, a measured one (COD 9015591) in space group P2_1/c."]}, "run_times": {"this_property": ["r²SCAN relaxation in a fixed cell for the elastic constants, 9 runs (12 atoms, 135 k-points): from 9 s (3 steps) to 30 s (8 steps) on 16 vCPUs (AMD EPYC), summing to 2.9 min."]}}